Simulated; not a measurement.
{"formula": "Nb2MoRh9", "space_group": "P4/mmm", "property": "plasma frequency and Fermi velocity", "method": {"name": "r²SCAN", "program": "The DFT code and BoltzTraP2 26.3.1", "known_error": "In our tests on 28 metals, its plasma frequencies missed the measured ones by 13% in the median and were mostly too high, most of all in the magnets Fe and FeSn, at 1.7 and 2.6 times the measured."}, "notes": ["BoltzTraP2 interpolated the bands from 5325 irreducible k-points. The sums over the Fermi surface are at 300 K, without spin–orbit coupling. The plasma frequency is Drude's, unscreened. All electrons are taken to have one mean free path λ, which isn't calculated. Correlations that make electrons heavier are left out."], "values": {"plasma_frequency_eV": 5.22, "rms_fermi_velocity_1e5_m_per_s": 5.24, "resistivity_times_mean_free_path_1e-16_ohm_m2": 10.1, "lowest_plasma_frequency_eV": 4.84, "highest_plasma_frequency_eV": 5.41, "resistivity_times_mean_free_path_along_best_axis_1e-16_ohm_m2": 9.34, "resistivity_times_mean_free_path_along_worst_axis_1e-16_ohm_m2": 12.0}, "structure": {"cell": {"a": 3.854, "c": 11.571}, "sites": [["Nb", "2g", 0, 0, 0.3342], ["Mo", "1a", 0, 0, 0], ["Rh", "1c", 0.5, 0.5, 0], ["Rh", "2e", 0, 0.5, 0.5], ["Rh", "2h", 0.5, 0.5, 0.3317], ["Rh", "4i", 0, 0.5, 0.1625]], "relaxed_in": "r²SCAN", "starting_structure": "a calculated one from the Alexandria database"}, "ground_state": {"method": "r²SCAN", "program": "dft", "energy_above_hull_meV_per_atom": 21, "magnetic_order": "none"}, "notes_on_the_results": {"notes": ["The plasma frequency is 5.41 eV in the ab plane and 4.84 along c, with a root mean square of 5.22. On their own k-mesh, these sums have 0.55 states per eV and atom at the Fermi level.", "The resistivity times λ is 9.34 × 10⁻¹⁶ Ω m² in the ab plane and 12.0 along c, with a harmonic mean of 10.1."]}, "run_times": {"this_property": ["r²SCAN single point with band energies (12 atoms, 256 k-points, bands at 56 k-points): 37 s on 4 vCPUs (Intel Xeon).", "r²SCAN single point with band energies, 18 runs (12 atoms, 256 k-points): from 14 s (bands at 320 k-points) to 53 s (bands at 648 k-points) on 16 vCPUs, summing to 6.8 min.", "BoltzTraP2, band interpolation and Boltzmann transport, 5 runs (12 atoms): from 7 s (13 bands, 56 irreducible k-points) to 49 s (14 bands, 1,944 irreducible k-points) on 4 vCPUs (AMD EPYC), summing to 92 s.", "BoltzTraP2, band interpolation and Boltzmann transport (12 atoms, 14 bands, 5,325 irreducible k-points): 2.1 min on 32 vCPUs (Intel Xeon).", "Together these used 3.1 vCPU-hours."]}}